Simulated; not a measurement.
{"formula": "LiLa2NpS6", "space_group": "P2_1/c", "property": "magnetic ground state among collinear orders", "method": {"name": "r²SCAN", "program": "dft", "known_error": "On compounds of Ce, Yb and the actinides in our tests, it told rightly whether a magnet has a net moment or is an antiferromagnet in 29 of 41, and gave moments to 30 of 43 that have no magnetic order."}, "notes": ["The moments are spins alone, and a site's is that within a sphere whose radius is about 0.4 of its atom's shortest bond.", "A label such as S1 counts that element's sites, in the structure's order.", "The values with spin–orbit coupling rest on a further run, with no atom moved and the spins started along c. All the others leave it out. A small change in an actinide's spin doesn't show that the coupling matters little.", "A partly filled 5f shell has several states in r²SCAN, and a calculation can end in one that is up to 0.1 eV per atom above the lowest, with another gap and another ranking of the magnetic orders.", "The moments on neptunium are the spins alone, without the orbital moment, which opposes the spin and is usually as large or larger. The real moments on neptunium, and their order, may be quite different, or they may vanish.", "r²SCAN puts the filled 5f levels of neptunium too high and the empty ones too low, so the real gap may be much wider than r²SCAN's."], "caution": "Some of these results are doubtful; see the notes after them.", "structure": {"cell": {"a": 6.699, "b": 7.345, "c": 11.487, "beta": 123.41}, "sites": [["Li", "2a", 0, 0, 0], ["La", "4e", 0.211, 0.0937, 0.7464], ["Np", "2d", 0.5, 0, 0.5], ["S", "4e", 0.1257, 0.1814, 0.4432], ["S", "4e", 0.2574, 0.6925, 0.437], ["S", "4e", 0.3758, 0.0393, 0.2471]], "relaxed_in": "r²SCAN", "starting_structure": "a calculated one from the Alexandria database"}, "values": {"magnetic_order": "antiferromagnetic", "kind_of_order_is_decided_in_this_method": false, "net_moment_μB_per_formula_unit": 0.0, "site_moments_μB": {"Np": [2.31, -2.31], "S1": [0.07, -0.07], "S2": [0.04, -0.04], "S3": [0.09, -0.09]}, "with_spin_orbit": {"sizes_of_spin_moments_μB": {"Np": 2.12}}, "without_it_on_the_same_k_points": {"sizes_of_spin_moments_μB": {"Np": 2.31}}, "list_of_orders": [{"order": "the ground state's order (spins opposed in none of the Np–Np pairs at 6.70 Å, half at 6.82 Å and all at 7.35 Å)", "energy_meV_per_magnetic_atom": -0.3}, {"order": "spins opposed in all of the Np–Np pairs at 6.70 Å, all at 6.82 Å and none at 7.35 Å", "energy_meV_per_magnetic_atom": -0.2}, {"order": "parallel spins", "energy_meV_per_magnetic_atom": 0}, {"order": "spins opposed in none of the Np–Np pairs at 6.70 Å, half at 6.82 Å and none at 7.35 Å", "energy_meV_per_magnetic_atom": 0.1}]}, "ground_state": {"method": "r²SCAN", "program": "dft", "energy_above_hull_meV_per_atom": 85}, "notes_on_the_results": {"notes": ["By their coarse meshes of k-points, the list's energies can be several meV off.", "The lowest orders that were compared lie within 1 meV per magnetic atom of each other, so in this method the crystal would order only below about 10 K, if at all, unless other pairs of spins couple more strongly.", "The magnetic order is undecided, since the lowest states are too close to rank with confidence. One of them has a net moment of 2.0 μB per formula unit, and the values are for another. Spins are parallel out to 6.70 Å, and opposed in half of the Np–Np pairs at 6.82 Å and in half at 7.00 Å. The spins form alternating (011) layers, 5.8 Å apart. With its spins parallel, the net moment is 2.00 μB per formula unit, which counts the spin outside the spheres too.", "This is the lowest state found from nine collinear starts. The list's distances and energies, per Np, are from rougher runs with fewer k-points, on the structure relaxed from parallel spins. With the full k-points, and relaxed only where that promised a gain, this state lies 0.4 meV per Np below parallel spins. Relaxing this order promised next to no gain, so its structure is the one to which the parallel start relaxed. The gap depends on the order: in r²SCAN and on the same k-points, another state, with a net moment of 2.0 μB per formula unit, has a gap that is 0.18 eV narrower. The list leaves out further states, from +0.2 up."]}}